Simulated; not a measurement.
{"formula": "CsKCdH4", "space_group": "Cmcm", "property": "spin–orbit splittings at the band edges", "method": {"name": "r²SCAN with spin–orbit coupling", "program": "dft", "known_error": "In our tests on 11 semiconductors with no atom heavier than tellurium, r²SCAN's split-off energies were typically 5% under the measured ones (in Carrier and Wei, arXiv:cond-mat/0403409), while its gaps are usually too narrow, and its spin splittings have had only one test against measurement (Sakano et al., arXiv:1205.3005)."}, "notes": ["The bands, and so the gap, were made self-consistent with spin–orbit coupling, with no atom moved.", "The crystal has an inversion, which with time reversal keeps every level twofold, so no band's spins are split.", "Coordinates of k are in the reciprocal axes of the conventional cell.", "The remaining notes are on the crystal's structure and ground state.", "The gap in r²SCAN is typically 20 to 30% too narrow, by our tests."], "structure": {"cell": {"a": 6.407, "b": 11.141, "c": 8.608}, "sites": [["Cs", "4c", 0, 0.3191, 0.25], ["K", "4a", 0, 0, 0], ["Cd", "4c", 0, 0.664, 0.25], ["H", "8f", 0, 0.2352, 0.5832], ["H", "8g", 0.2346, 0.5669, 0.25]], "relaxed_in": "r²SCAN", "starting_structure": "a calculated one from the Alexandria database"}, "values": {"r²SCAN_gap_without_the_coupling_eV": 3.16, "r²SCAN_gap_with_the_coupling_eV": 3.15, "valence_top_at": "Γ", "conduction_bottom_at": "zone-boundary point k = (0, 1, 0)", "valence_spin_splitting_meV": 0, "valence_spin_splitting_coefficient_α_eV_Å": 0, "conduction_spin_splitting_meV": 0, "conduction_spin_splitting_coefficient_α_eV_Å": 0}, "ground_state": {"method": "r²SCAN", "program": "dft", "energy_above_hull_meV_per_atom": 23, "magnetic_order": "none"}, "notes_on_the_results": {"notes": ["Without the coupling, neither edge is a threefold level that lies clear of the other bands, so no split-off energy is given."]}, "run_times": {"this_property": ["r²SCAN+SOC single point with band energies (14 atoms, 36 k-points, with a search for the band edges over many further k-points): 12 s on 16 vCPUs (Intel Xeon)."]}}